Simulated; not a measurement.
{"film": "amorphous In–Ga–Zn oxide (In:Ga:Zn = 3:1:1)", "defect": "one added H", "method": "Plane-wave PAW DFT in VASP 6.6.1, with the potentials In_d, Ga_d_GW, Zn, O and H, at 450 eV, in a periodic amorphous cell of about 72 metal atoms, made self-consistent at the one k-point (¼, ¼, ¼). Each run begins with a rough one in PBEsol, which in a charged cell gives a BRMIX warning, as it starts from neutral atoms. Every run is a single point at a structure that r²SCAN relaxed in our DFT code, in a cell that a learned potential had quenched. A defect's structure is a minimum from a search about one site. It needn't be the lowest there, nor its charge the stable one. The cell has one defect for about 100 O, and a uniform background cancels any charge. Its O are matched to the perfect film's by the least movement, which also names any vacant site, and a distance from the defect is from the nearest of that site and its H. r²SCAN and LAK are meta-GGAs, and HSE06 is a screened hybrid. A shift is a core electron's binding energy, as XPS sees it, less its element's mean in the perfect cell. An initial-state shift has no hole, and is that of the depth of r²SCAN's 1s level, for the metals too. A shift with the hole comes from the cost in total energy of taking an electron from one atom's O 1s, In 3d, Ga 2p or Zn 2p shell and out of the cell, while the valence electrons relax, without spin, and the atoms and the other core electrons are held. That cost less the 1s level's depth is set against its mean over eight O, or two atoms of that metal, drawn at random from the perfect cell, and the difference is added to the initial-state shift. A defect's cell is aligned with the perfect one on the levels of the half of the atoms that lie furthest from the defect. The atoms described are any hydroxyl's O, the nearest metal to any H on metal and, where electrons are trapped, the nearby metal or pair of metals whose spheres gain most s electrons in r²SCAN. Beside an H, those must also match the metals that hold the electrons in our DFT code. If that leaves no O or no metal, the most changed one is added, which is that within 4 Å whose 1s level the defect moves most, up or down. In, Ga and Zn count as bonded to O within 2.65, 2.35 and 2.5 Å, and to H within 2.45, 2.2 and 2.25, and H to O within 1.3.", "film's_making": "The film is modelled by 8 cubic, periodic and stoichiometric cells of 168 atoms, with no surface and no hydrogen of their own. A learned potential cooled each from a melt, at 10 K/ps from 1,900 to 700 K, at no pressure. r²SCAN relaxed the cells to zero pressure, though a cube keeps a shear stress of about 1 GPa, and aged them: it put a vacancy (neutral, and +2) or a proton at each O, or a hydride beside each metal atom, relaxed, undid that and relaxed again, and kept any form that was over 0.04 eV lower with no O–O or metal–metal bond. A wider search can still find lower ones. A sputtered or ALD film isn't made so, and its structure may differ.", "known_errors": "An initial-state shift can have the wrong sign beside a defect: in our first 450 or so defects, r²SCAN's hole added 0.4 to 1.0 eV at a hydroxyl, and took 0.3 to 1.0 eV from a metal with trapped electrons, 0.2 ± 0.1 from a hydride's metal and 0.1 ± 0.2 from an O beside a vacancy. Beside a charged defect that was alone, with no free carriers, the shifts would be roughly 0.2 eV higher for each positive charge and lower for each negative one, which can be 100% of them, and that isn't added. The few drawn atoms leave the zero of the shifts with a hole unsure by about 0.04 eV, or 8% of a shift of 0.5 eV. In five defects' cells, a cutoff of 600 eV or four k-points moved r²SCAN's shifts by at most 0.01 eV, or 2% of their mean size. Between gases, such shifts were within about 5% of those of PySCF with all electrons, though each metal had only two or three gases. No larger cell was tried, and no second code has repeated a film.", "lab_check": "Against hydroxyls' measured O 1s shifts in eight crystalline hydroxides and oxyhydroxides, r²SCAN's were 14% (0.16 eV) off on average, mostly too small, which passes our bar of 25%. LAK's and HSE06's were 12% off. In amorphous InGaZnO₄, ZnGa₂O₄ and ZnAl₂O₄, seven separations of O 1s from a metal's line, less the same in that metal's own oxide, were 92% (0.23 eV) off in r²SCAN, which misses that bar, though the sources themselves scatter by 0.1 to 0.3 eV. The shifts of metal–metal bonds in GaSe and InSe had the right sign and were 33% too small, but are too few for a test. No shift at a vacancy or a hydride was checked.", "series": "XPS shifts: added H atoms in amorphous In–Ga–Zn oxide (In:Ga:Zn = 3:1:1)", "cell": {"name": "cell 7, site 113", "atoms_with_no_defect": "In42 Ga14 Zn14 O98", "side_Å": 12.91, "film's_density_g/cm³": 6.27}, "charge": "+1", "hydrogen_is": "a hydroxyl", "atoms_within_4_Å_of_the_defect_or_described_below,_by_their_numbers_in_this_cell,_xyz_in_Å": "H 168: 0.00 0.00 0.00; O 87: 0.74 -0.23 0.61; O 109: -1.39 0.13 -1.39; Ga 49: -0.13 -0.82 2.30; O 79: -1.47 -1.87 0.89; In 36: 0.29 0.05 -2.63; In 6: 2.62 0.72 -0.03; O 156: 1.48 1.61 -1.64; O 113: 1.27 -1.64 -1.81; Zn 62: -2.72 -0.69 -0.18; In 2: 1.72 -2.50 0.17; O 134: -1.39 0.42 2.83; O 90: -0.32 3.33 0.80; O 167: 1.35 -2.22 2.31; O 125: 1.22 0.09 3.47; Zn 61: -1.34 -3.42 -0.28; O 100: 3.51 -1.20 0.11; In 4: 0.69 3.58 -1.01; In 1: -2.43 1.56 -2.55", "atoms": [{"line": "O 1s of atom 87", "is": "a hydroxyl's O", "neighbours_(and_how_many_O_each_metal_has)": "Ga at 1.99 Å (6 O), In at 2.21 Å (5 O), In at 2.51 Å (6 O); H at 0.982 Å", "from_the_defect_Å": 0.98, "in_the_perfect_film": "Ga at 1.85 Å (5 O), In at 2.09 Å (5 O), In at 2.21 Å (6 O)", "moved_from_there_Å": 0.31, "initial-state_shift_in_r²SCAN_eV": 1.01, "of_which_the_change_from_the_perfect_film_eV": 1.16, "shift_with_the_hole_eV": {"r²SCAN": 1.66, "LAK": 1.79, "HSE06": 1.68}}, {"line": "Zn 2p of atom 61", "is": "the most changed metal within 4 Å", "neighbours": "O at 1.90, 1.91 and 1.94 Å; nearest metal In at 2.97 Å", "from_the_defect_Å": 3.68, "in_the_perfect_film": "O at 1.90, 1.92, 1.97 and 2.29 Å; nearest metal In at 2.87 Å", "moved_from_there_Å": 0.29, "initial-state_shift_in_r²SCAN_eV": 0.59, "of_which_the_change_from_the_perfect_film_eV": 0.26, "shift_with_the_hole_eV": {"r²SCAN": 0.49, "LAK": 0.45, "HSE06": 0.52}}], "other_atoms_within_4_Å": {"columns": "the atom (and its neighbours), its distance from the defect in Å, its initial-state shift in r²SCAN, and the change in that from the perfect film, in eV", "rows": ["O 109 (In2Zn) 1.97 -0.14 0.20", "Ga 49 (6 O, was 5 O) 2.45 0.09 0.06", "O 79 (InGaZn2) 2.54 0.26 0.05", "In 36 (5 O) 2.64 0.25 -0.07", "In 6 (5 O) 2.72 0.53 0.21", "O 156 (In4) 2.73 0.70 0.00", "O 113 (In2Ga) 2.75 0.16 0.27", "Zn 62 (4 O) 2.81 -0.31 0.17", "In 2 (6 O) 3.04 0.47 0.17", "O 134 (InGaZn2, was InGaZn) 3.18 -0.69 -0.13", "O 90 (In2Zn) 3.44 -0.10 0.05", "O 167 (InGa3) 3.47 0.46 -0.01", "O 125 (In2Ga2) 3.68 -0.35 0.02", "O 100 (In3Zn) 3.71 0.18 0.23", "In 4 (5 O) 3.78 0.48 0.01", "In 1 (6 O) 3.85 -0.15 0.08"]}, "initial-state_shifts_in_r²SCAN_of_the_cell's_97_O_other_than_a_hydroxyl's": {"mean_change_from_the_perfect_film_of_the_9_within_4_Å_eV": 0.08, "greatest_eV": {"here": 0.74, "at_the_same_sites_in_the_perfect_film": 0.7}, "number_over_+0.8_eV": {"here": 0, "at_the_same_sites_in_the_perfect_film": 0}}, "rough_addition_to_the_shifts_beside_the_defect_if_it_were_alone,_with_no_background_or_free_carriers,_as_a_point_charge_in_the_film's_calculated_static_permittivity_eV": 0.19, "mean_seconds_for_one_hole_on_16_vCPUs,_with_the_last_two_starting_from_r²SCAN's_orbitals": {"the start in PBEsol": 307, "r²SCAN": 466, "LAK": 758, "HSE06": 2672}, "run_times": ["r²SCAN ground state, with core levels and field gradients, in VASP, 2 runs (168 to 169 atoms): 542 to 625 s each on 16 vCPUs (AMD EPYC, Intel Xeon).", "single points with a core hole in r²SCAN, then LAK, then HSE06, in VASP, 2 runs (169 atoms): 4,128 to 4,277 s each on 16 vCPUs (AMD EPYC, Intel Xeon).", "LAK ground state, with core levels and field gradients, in VASP (169 atoms): 919 s on 16 vCPUs (AMD EPYC).", "HSE06 ground state, with core levels and field gradients, in VASP (169 atoms): 3,739 s on 16 vCPUs (Intel Xeon)."]}